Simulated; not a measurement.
{"title": "Diffusion of Ca through NiAl, by Ni vacancies", "series": ["Ca in intermetallic compounds, on a host atom's site", "Guests in NiAl, on the Ni site"], "method": "Plane-wave PAW DFT in our DFT code, in a neutral periodic cell of the ideal crystal, of fixed size, at 0 K, with no zero-point energy or spin–orbit coupling. The learned potential PET-OMat-S 1.0 proposed starting structures, and gives none of the values. r²SCAN relaxed them with quicker settings: a 2×2×2 k-mesh, a smearing of 0.2 eV, coarser grids, larger cores for a host's late metals, and plane waves that fade out around 390 eV. r²SCAN's energies are single points at those structures, on a 6×6×6 mesh (interpolated from a coarser one) with that cutoff at 510 eV and a search for lower electronic and magnetic states, and are extrapolated from a smearing of 0.1 eV to none. PBEsol, RPBE and optB86b-vdW gave single points on the coarse mesh, with spin only where r²SCAN has moments and with those structures stretched to each one's own lattice, and take r²SCAN's correction for the mesh.", "search": "The potential found 6 forms and tried 50 paths between them. r²SCAN then made 8 relaxations, screened the saddles that could matter by single points, and made 6 climbing-image elastic bands, from bent starts. No saddle's vibrations were calculated. The search allows one vacancy, within 5.2 Å of the guest, and at most one host atom on a wrong site, so it leaves out clusters of vacancies. This is diffusion through the perfect lattice, while in a real film grain boundaries are often much faster.", "definitions": "The migration barrier is the highest saddle of the lowest path found on which the guest can travel without end, over the defect's lowest form. The pair has to travel as a whole, so the vacancy must also get round the guest, or leave it and come back. A binding energy is positive where the two attract. The activation energies are the highest saddle over the lone guest on its site, with and without the cost of making the vacancy, and hold at low temperature while few guests are paired. But where a vacancy costs less than the binding energy, most guests on these sites are paired in equilibrium, so the one with equilibrium vacancies counts from the pair, and equals the migration barrier. Clusters aren't allowed for. A guest that prefers another sort of site has to pay that difference too. A removed host atom goes to a reservoir at either of two limits. Each is where the host meets that pure element (face-centred cubic Ni; face-centred cubic Al) or, if that comes first, where the other element's vacancies cost nothing. Each method has its own limits, which are named as in r²SCAN. These are outer bounds, which ignore antisites, the host's other compounds and any that the guest would form. A relaxation volume is by how much the defect would swell a free crystal, and directions are on the conventional cell's three axes.", "known_errors": "Against measurements, the main method's activation energies with equilibrium vacancies, taken at a pure element's chemical potential or midway between the two and not at these records' narrower limits, were 51% off on average (2.25 eV, and at worst 101% too high, for Mo in MoSi₂) for 10 cases in TiC, ZrC, NbC, NiAl, MoSi₂, TiSi₂, CoSi₂ and TiN, and 9 were too high. That misses our mark for the values. The other functionals erred alike. The cell's size and the search's limits explain a part. The rest, which wasn't tested, is probably that real samples are off stoichiometry, and diffuse by clusters of defects or along boundaries. So diffusion in a real film may be many decades faster. The barrier wasn't checked apart from the other terms. In tests, a final mesh 1.6 times as dense moved 9 barriers by 0.01 eV on average (0.4% of their size, and 0.03 eV at most), and 21 vacancies' formation energies by 0.03 eV on average (1.4% of their size, and 0.13 eV at most). Cells of twice the size moved 14 barriers by 0.09 eV on average (3.0% of their size, and 0.39 eV at most), and 12 vacancies' formation energies by 0.07 eV on average (2.3% of their size, and 0.29 eV at most). VASP in our DFT code's place moved 7 barriers by 0.01 eV on average (0.3% of their size, and 0.02 eV at most), and 4 vacancies' formation energies by 0.01 eV on average (0.3% of their size, and 0.02 eV at most). The search can miss a lower path or form. Of 53 routes that a test searched again, twice as hard and with other potentials, 4 ended with a saddle or a resting form over 0.1 eV lower, and 2 with one that much higher, by up to 23% of the barrier. Binding energies are less sure in proportion. The denser mesh moved 7 of them by 0.03 eV on average (9% of their size, and 0.06 eV at most), and the larger cells moved 10 by 0.04 eV (10%, and 0.14 eV at most).", "doubts": ["Some of these results are doubtful; see the notes after them."], "host": {"name": "NiAl", "structure": "CsCl type", "space_group": "Pm-3m (221)", "r²SCAN lattice constants, Å": [2.864, 2.864, 2.864], "r²SCAN bulk modulus, GPa": 176, "supercell": "108 sites, at least 12.15 Å from their images", "formation energy, eV per atom": {"r²SCAN": -0.67, "PBEsol": -0.67, "RPBE": -0.64, "optB86b-vdW": -0.66}, "r²SCAN mean Bader charges, e": {"Ni": -1.94, "Al": 1.94}, "r²SCAN chemical potentials, in eV from the pure elements'": {"Ni-rich": {"Ni": 0.0, "Al": -1.35}, "Al-rich (where Ni vacancies cost nothing)": {"Ni": -1.06, "Al": -0.29}}}, "values": {"vacancy's formation energy, eV": {"against pure Ni": {"r²SCAN": 1.06, "PBEsol": 1.12, "RPBE": 1.04, "optB86b-vdW": 1.06}, "Ni-rich": {"r²SCAN": 1.06, "PBEsol": 1.12, "RPBE": 1.04, "optB86b-vdW": 1.06}, "Al-rich (where Ni vacancies cost nothing)": {"r²SCAN": 0.0, "PBEsol": 0.0, "RPBE": 0.0, "optB86b-vdW": 0.0}}, "activation energy with equilibrium vacancies, eV": {"Ni-rich": {"r²SCAN": 3.69, "PBEsol": 3.65, "RPBE": 3.29, "optB86b-vdW": 3.42}, "Al-rich (where Ni vacancies cost nothing)": {"r²SCAN": 2.88, "PBEsol": 2.65, "RPBE": 2.46, "optB86b-vdW": 2.52}}, "binding energy of the lowest pair, eV": {"r²SCAN": 0.24, "RPBE": 0.21, "optB86b-vdW": 0.16}, "activation energy at a fixed concentration of vacancies, eV": {"r²SCAN": 2.63, "PBEsol": 2.53, "RPBE": 2.25, "optB86b-vdW": 2.36}, "r²SCAN binding energy of a pair 4.96 Å apart, partly with the quicker settings, eV": 0.21, "the path's highest hop that moves the guest": {"in which": "an atom of Al moves 2.31 Å and the guest moves 2.13 Å", "its top over the lowest pair, eV": {"r²SCAN": 0.74, "RPBE": 0.6, "optB86b-vdW": 0.63}}, "directions": "That barrier is for travel in all three dimensions."}, "the lowest form, in r²SCAN": {"form": "The guest is on a site of Al, 0.44 Å from its centre. Empty or shared site: Ni (2.0 Å from the guest). An atom of Al (2.9 Å from the guest) stands on a site of Ni.", "guest's nearest atoms' distances, Å": {"Ni": [2.58, 2.58, 2.58, 2.73, 2.73, 2.73], "Al": [2.8, 2.8, 2.8, 2.85, 3.19, 3.19, 3.19]}, "guest's moment, μB": 0.0, "relaxation volume, Å³": 15.3, "atoms around the guest (x y z from it, Å)": "Ni 1.29 -1.29 1.83; Ni -1.83 -1.28 -1.29; Ni 1.29 1.83 -1.29; Ni 1.19 1.74 1.74; Ni -1.74 -1.19 1.74; Ni -1.74 1.74 -1.19; Al -0.31 -2.76 0.31; Al -0.31 0.31 -2.76; Al 2.76 0.31 0.30; Al -1.65 1.65 1.65; Al -0.18 0.18 3.18; Al -0.18 3.18 0.18; Al -3.18 0.18 0.18"}, "the highest saddle, in r²SCAN": {"on a hop in which": "an atom of Ni moves 3.17 Å", "that atom's nearest atoms' distances, Å": {"Al": [2.08, 2.35, 2.36], "Ca": [2.36]}, "guest's nearest atoms' distances, Å": {"Ni": [2.36, 2.65, 2.65, 2.7, 2.7, 2.72], "Al": [2.78, 2.85, 2.85, 2.88, 3.03]}, "guest's moment, μB": 0.0, "relaxation volume, Å³": 21.4, "atoms around the guest (x y z from it, Å)": "Ni 1.67 -1.66 -0.08; Ni 1.30 1.81 1.44; Ni -1.81 -1.30 1.44; Ni 1.22 1.79 -1.61; Ni -1.79 -1.22 -1.61; Ni -1.67 1.67 1.36; Al -1.64 1.63 -1.54; Al -0.38 -2.82 -0.11; Al 2.82 0.39 -0.11; Al -0.25 0.24 2.86; Al -0.15 0.15 -3.02; Al -0.14 3.15 -0.02; Al -3.15 0.14 -0.02"}, "path": {"about": "Energies here are r²SCAN's with the quicker settings, over form A, which is the lowest with the final ones. These hops can be repeated without end, and each round advances the guest by 2.03 Å along [1 0 1] on average.", "forms": {"A": {"energy, eV": 0.0, "form": "The guest is on a site of Al, 0.44 Å from its centre. Empty or shared site: Ni (2.0 Å from the guest). An atom of Al (2.9 Å from the guest) stands on a site of Ni."}, "B": {"energy, eV": 0.15, "form": "The guest is on a site of Al, 0.35 Å from its centre. Empty or shared site: Ni (2.1 Å from the guest). An atom of Al (2.8 Å from the guest) stands on a site of Ni."}, "C": {"energy, eV": 0.01, "form": "The guest is on a site of Ni, 0.02 Å from its centre. Empty site: Ni (4.0 Å from the guest)."}}, "hops": [{"from": "A", "to": "B", "in which": "an atom of Ni moves 3.17 Å", "top, eV": 2.87}, {"from": "B", "to": "C", "in which": "an atom of Al moves 2.31 Å and the guest moves 2.13 Å", "top, eV": 0.72}, {"from": "C", "to": "B", "in which": "an atom of Al moves 2.31 Å and the guest moves 2.13 Å", "top, eV": 0.72}, {"from": "B", "to": "B", "in which": "an atom of Al moves 2.56 Å and an atom of Al moves 2.56 Å", "top, eV": 2.09}, {"from": "B", "to": "A", "in which": "an atom of Ni moves 3.17 Å", "top, eV": 2.87}]}, "notes_on_the_results": {"doubts": ["In r²SCAN the guest and a vacancy on the Ni sites still attract by 0.21 eV when 4.96 Å apart. If that comes from the cell's size, that site's solution, binding and activation energies are off by up to as much.", "A host atom's hop limits the path, and atoms can take wrong sites well under its top. Cycles with two host atoms on wrong sites weren't tried, so the barrier is an upper bound.", "The host's atoms are arranged otherwise in the lowest pair than round the lone vacancy. The other methods take r²SCAN's choice for each, which may itself make their binding energies differ."]}, "run_times": ["r²SCAN relaxation of the perfect supercell, in our DFT code (108 atoms): 32 s on 16 vCPUs (AMD EPYC).", "r²SCAN single points at the full cutoff, on the fine mesh with a search for lower electronic states, and on the coarse mesh, in our DFT code, 2 runs (107 to 108 atoms): 1,017 to 1,197 s each on 16 vCPUs (AMD EPYC).", "single points in PBEsol, RPBE, optB86b-vdW, in our DFT code, 2 runs (107 to 108 atoms): 82 to 93 s each on 8 vCPUs (AMD EPYC).", "relaxations of a reference crystal or molecule in each functional, in our DFT code, 8 runs (1 to 4 atoms): 6 to 23 s each on 8 vCPUs (AMD EPYC, Intel Xeon).", "a search for forms and paths with the learned potential PET-OMat-S 1.0, which only proposes structures (107 atoms): 409 s on 8 vCPUs (Intel Xeon).", "a stretch of the search for the lowest path, which is many r²SCAN relaxations and elastic bands, in our DFT code (107 atoms): 108 s on one H100.", "r²SCAN single points at the full cutoff, on the fine mesh with a search for lower electronic states, and on the coarse mesh, in our DFT code, 6 runs (107 to 108 atoms): 44 to 61 s each on one H100.", "single points in PBEsol, RPBE, optB86b-vdW, in our DFT code, 2 runs (107 to 108 atoms): 14 to 25 s each on one H100.", "a search for single sites' forms with the learned potential PET-OMat-S 1.0, which only proposes structures, 2 runs (107 to 108 atoms): 49 to 409 s each on 4 vCPUs (AMD EPYC).", "r²SCAN relaxations of one site, in our DFT code, 2 runs (107 to 108 atoms): 25 to 35 s each on 8 vCPUs (AMD EPYC, AMD EPYC 9755)."]}